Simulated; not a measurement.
{"formula": "CoGeSe", "space_group": "P2_1", "property": "relaxed structure and formation energy", "method": {"name": "r²SCAN", "program": "dft", "known_error": "On compounds other than oxides and halides in our tests, it missed measured formation enthalpies by 0.06 eV per atom and volumes by 1.6% on average. Its competing phases and elements may have used one too. Put on one zero, their energies agreed within 0.13 meV per atom in nine of ten, but about one magnetic run in fifty ended in another state."}, "notes": ["A learned potential took the relaxation's first steps, and DFT finished it. No distortion of lower symmetry was looked for, except any that an order of spins or orbitals brings, so the crystal may be unstable against one.", "The hull is built from a list of measured and predicted phases of these elements, in the same method. Most of those were relaxed by a learned potential and then loosely by DFT, which in a few left the potential's cell as it was.", "In our tests the cohesive energies of 22 transition metals missed by 0.4 eV per atom on average, and a compound carries its elements' errors in proportion.", "A label such as Ge1 counts that element's sites, in the structure's order.", "r²SCAN puts the magnetic metals Cr, Fe and Co too low in energy beside many of their compounds, so this crystal's energy above the hull may be too high."], "caution": "Some of these results are doubtful; see the notes after them.", "structure": {"cell": {"a": 5.957, "b": 5.869, "c": 6.01, "beta": 115.68}, "sites": [["Ge", "2a", 0.149, 0, 0.1222], ["Ge", "2a", 0.3504, 0.4962, 0.4219], ["Co", "2a", 0.2648, 0.1436, 0.5423], ["Co", "2a", 0.2815, 0.6426, 0.0326], ["Se", "2a", 0.1512, 0.7667, 0.6195], ["Se", "2a", 0.3395, 0.2706, 0.9265]], "relaxed_in": "r²SCAN", "before_relaxation": {"source": "a guess, made by putting other elements into a known structure and scaling its cell", "space_group": "P2_1", "cell": {"a": 5.943, "b": 5.91, "c": 6.048, "beta": 113.98}, "sites": [["Ge", "2a", 0.1473, 0, 0.1309], ["Ge", "2a", 0.3458, 0.4947, 0.4282], ["Co", "2a", 0.2695, 0.1401, 0.5448], ["Co", "2a", 0.2778, 0.642, 0.0446], ["Se", "2a", 0.1547, 0.7559, 0.6254], ["Se", "2a", 0.3359, 0.2613, 0.9396]]}}, "values": {"formation_energy_eV_per_atom": -0.227, "energy_above_hull_meV_per_atom": 56, "cohesive_energy_eV_per_atom": 3.94, "band_gap_eV": 0.4, "gap_is_direct": false, "least_direct_gap_eV": 0.55, "density_g_per_cm3": 7.38, "volume_Å3_per_atom": 15.78, "magnetic_order": "none", "dimensions_of_bonding": 3, "is_polar": true, "nearest_neighbours_Å": {"Co–Se": 2.28, "Co–Ge": 2.32}, "neighbours": {"Ge1": "3 Co (1 at 2.38 and 2 at 2.46 Å), 2 Se at 2.52 and 3.10 Å and 1 Ge at 3.05 Å [3 more Se at 3.23 to 3.32 Å]", "Ge2": "3 Co (1 at 2.32, 1 at 2.36 and 1 at 2.37 Å) and 1 Se at 2.56 Å [2 more Se at 3.19 to 3.23 Å]", "Co1": "3 Se (1 at 2.28, 1 at 2.35 and 1 at 2.42 Å), 3 Ge (1 at 2.32, 1 at 2.37 and 1 at 2.46 Å) and 1 Co at 2.80 Å", "Co2": "3 Se (1 at 2.29, 1 at 2.34 and 1 at 2.37 Å), 3 Ge (1 at 2.36, 1 at 2.38 and 1 at 2.46 Å) and 1 Co at 2.80 Å", "Se1": "3 Co (1 at 2.35, 1 at 2.37 and 1 at 2.42 Å) and 1 Ge at 2.56 Å [SeCo₃Ge tetrahedron, angles 98 to 122°]", "Se2": "3 Co (1 at 2.28, 1 at 2.29 and 1 at 2.34 Å) and 2 Ge at 2.52 and 3.10 Å"}, "lowest_mixture_of_other_formulas": [{"formula": "Co2Ge3Se3", "space_group": "R-3", "share_of_atoms": 0.889, "formation_energy_eV_per_atom": -0.319, "structure_is_from": "the Materials Project"}, {"formula": "Co", "share_of_atoms": 0.111}], "energy_above_that_mixture_meV_per_atom": 56}, "notes_on_the_results": {"notes": ["With a gap as narrow as this crystal's, r²SCAN can put the wrong valley lowest, as it does in Ge.", "Through its 3 Se, each Co shares corners with 6 Co (Co–Se–Co 76 to 126°). That count leaves out Ge.", "The formation energy is relative to ferromagnetic fcc Co (lower in r²SCAN than its usual form), diamond Ge and trigonal Se.", "Another structure of this formula, one built by analogy in space group Pbca, lies 11 meV per atom below the crystal. That structure has a formation energy of −0.238 eV per atom and 15.6 Å³ per atom, and is listed with 24 atoms in its primitive cell. On its own mesh of k-points, that structure's gap is 0.5 eV in r²SCAN (a full calculation, which looks between those k-points, may find it up to 1 eV narrower, or closed).", "No moments survive from a start with parallel spins.", "The band gap is indirect, from a point near k = (0.38, 0, 0.16) to the zone-boundary point k = (0, 0, 0.5). The least direct gap lies at a point near k = (0.09, 0, 0.43). Here k is in the reciprocal axes of the conventional cell.", "In r²SCAN, a gap as narrow as this crystal's is often half the real one, or less."]}, "run_times": {"relaxation_and_ground_state": ["The learned potential PET-OMat, first guess at the structure, which DFT may not use (12 atoms): 10 s on 4 vCPUs (AMD EPYC).", "r²SCAN single point, 3 runs (12 atoms): from 31 s (48 k-points, spin-polarised) to 48 s (256 k-points) on 4 vCPUs (AMD EPYC), summing to 2.0 min.", "r²SCAN relaxation (12 atoms, 90 k-points, 6 steps): 16 s on 16 vCPUs (AMD EPYC).", "r²SCAN single point with band energies (12 atoms, 120 k-points, bands at 212 k-points): 30 s on 16 vCPUs (AMD EPYC).", "r²SCAN single point with band energies, 2 runs (12 atoms, 120 k-points): 31 s (bands at 22 k-points) and 43 s (bands at 53 k-points) on 4 vCPUs (AMD EPYC).", "Together these used 26 vCPU-minutes."]}}